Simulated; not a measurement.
{"formula": "Co4Zn5", "space_group": "I4/mmm", "property": "optical response and colour of a metal", "method": {"name": "r²SCAN", "program": "dft", "known_error": "In our tests on 21 metals, its reflectance near 633 nm missed the measured one by 4 percentage points in the median, but by 19 to 28 in copper, TiN and AuAl₂, and in an earlier test by 38 in VN."}, "notes": ["The spectrum is that of independent particles, without local fields or spin–orbit coupling. The free electrons' damping isn't calculated, but taken as 0.1 eV. The transitions between bands are smeared by 0.1 eV, and their lifetimes, which would smooth peaks and dips, are left out.", "A reflectance is a flat surface's at normal incidence, and the colour is that of its mirror reflection in daylight. They and ε are means over polarisations. The film is free-standing and has that mean ε, and the sunlight is AM1.5G. The sphere is far smaller than the wavelength, and a value for a range is a mean over photon energy. The dip is the lowest clear local minimum from 390 to 750 nm, and its place is only rough.", "These are the figures of the magnetic order that is given, and can change much with that order. The plasma energy and colour can be far off if the moments are false.", "The lowest plasmon is taken as the first energy at which ε₁ rises through zero with an ε₂ under 2, or under 5 if that zero is sharp. The strongest peak of energy loss can lie far higher. Over 8 eV ε₁ often grazes zero, so the plasmon can be many eV wide, and another zero could have counted. Its energy hasn't been tested against measurement.", "The remaining notes are on the crystal's structure and ground state.", "r²SCAN puts the magnetic metals Cr, Fe and Co too low in energy beside many of their compounds, so one that has been made can seem unstable, most of all where that element is among its competing phases.", "r²SCAN can give a metal moments that are too large, or that the real one lacks, and can choose the wrong order."], "structure": {"cell": {"a": 7.737, "c": 3.691}, "sites": [["Co", "8i", 0.3385, 0, 0], ["Zn", "2a", 0, 0, 0], ["Zn", "8h", 0.3298, 0.3298, 0]], "relaxed_in": "r²SCAN", "starting_structure": "a calculated one from the Alexandria database"}, "values": {"unscreened_plasma_energy_of_free_electrons_eV": 6.36, "polarisation_of_plasmon_and_onset": "none, as they are those of the mean ε", "lowest_plasmon_eV": 13.92, "interband_onset_eV": null, "reflectance_percent": {"450 nm": 49, "550 nm": 50, "633 nm": 46, "650 nm": 47}, "permittivity_at_633_nm": {"ε1": 0.46, "ε2": 14}, "dip_in_reflectance": {"wavelength_nm": 630, "reflectance_percent": 46}, "interband_ε2": {"0.5 eV": 35, "0.75 eV": 24, "1 eV": 16, "1.25 eV": 20, "1.5 eV": 13, "2 eV": 14, "3 eV": 15, "5 eV": 10}, "colour_CIELAB": {"L*": 76, "a*": -1, "b*": 0, "C*": 1}, "sunlight_absorbed_by_an_opaque_piece_percent": 38, "daylight_through_a_10_nm_film_percent": 28, "width_of_hyperbolic_range_eV": 0.0, "absorption_of_a_small_sphere_in_water_um2_per_um3": {"400 to 700 nm": 16, "700 to 1350 nm": 6.9}, "mean_interband_ε2_from_800_to_2500_nm": 21}, "ground_state": {"method": "r²SCAN", "program": "dft", "energy_above_hull_meV_per_atom": 66, "magnetic_order": "ferromagnetic"}, "notes_on_the_results": {"notes": ["The free electrons' plasma energy is 6.36 eV (6.3 across c and 6.5 along c). The mean ε₁ first rises through zero at 1.93 eV, but with an ε₂ of 14 that is too damped to count as a plasmon. The lowest zero that is sharp, or has little loss, is the plasmon at 13.92 eV.", "The mean ε₂ of the transitions between bands is already over 1 at 0.3 eV, the lowest energy that is looked at, so no onset is given. A clear window, in which it stays under 1 just above the plasmon, is looked for only where the plasmon lies under 5 eV.", "At 633 nm, by axis, ε is −0.55 + 17i across c and 2.5 + 9.0i along c. Depending on the polarisation, it reflects 52% across c and 36% along c, a contrast of 16 points.", "Between 0.5 and 5 eV, a small sphere of it in water absorbs with its most prominent peak at 1.84 eV, where its cross-section for each volume is 16 μm² per μm³ and ε is −1.8 + 8.3i for the polarisation that absorbs most. By 5 eV that cross-section has risen further, to 54. The sphere's plasmon needs ε₁ near −3.5 and a small ε₂.", "From 1.90 eV to 3.37 eV, ε₁ is negative for one polarisation and positive for another. But to count as hyperbolic it has to be larger in size than ε₂ in both, and no such range is 0.05 eV wide. Within that stretch it comes nearest at 3.04 eV, where ε is −2.7 + 15i across c and 3.1 + 14i along c."]}, "run_times": {"this_property": ["r²SCAN single point with independent-particle optics (9 atoms, 1,296 k-points, 324-point k-mesh for the optics, 126 bands, k·p interpolation between the k-points, spin-polarised): 54 s on 16 vCPUs (AMD EPYC)."]}}